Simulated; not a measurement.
{"formula": "Cs4U3Mo3O20", "space_group": "P1", "property": "effective masses", "method": {"name": "r²SCAN without spin–orbit coupling or phonons, as the bare bands' conductivity masses, averaged over each edge's carriers at 300 K", "program": "The DFT code and BoltzTraP2 26.3.1"}, "notes": ["A carrier's mass is the harmonic mean over directions.", "The distance to the next band is the least at one k-point, among the states within 0.1 eV of the edge.", "A density-of-states mass gives the effective density of states at 300 K, and can lie under the conductivity mass where a band isn't parabolic.", "Values are capped at 50 mₑ. A heavier mass is only rough, and the interpolation's noise can make it far too light.", "In reality an actinide's 5f bands are much changed by spin–orbit coupling and by correlation, which are left out, so the figures for any edge that is made of them are only a rough guide.", "Coordinates of k are in the reciprocal axes of the conventional cell.", "The remaining notes are on the crystal's structure and ground state.", "Where empty 5f levels set the gap, that in r²SCAN can be far narrower than a hybrid functional's, and we haven't tested it against measurement.", "With spin–orbit coupling a gap in r²SCAN is usually too narrow, so it needn't be nearer the real one than the gap without."], "caution": "Some of these results are doubtful; see the notes after them.", "structure": {"cell": {"a": 7.633, "b": 7.928, "c": 9.792, "alpha": 79.46, "beta": 81.96, "gamma": 87.88}, "sites": [["Cs", "1a", 0, 0, 0], ["Cs", "1a", 0.0064, 0.5317, 0.7733], ["Cs", "1a", 0.2085, 0.4606, 0.2383], ["Cs", "1a", 0.8819, 0.0128, 0.48], ["U", "1a", 0.4981, 0.7667, 0.8788], ["U", "1a", 0.5039, 0.2787, 0.8893], ["U", "1a", 0.5351, 0.5974, 0.5327], ["Mo", "1a", 0.3751, 0.0925, 0.6117], ["Mo", "1a", 0.4361, 0.9431, 0.2331], ["Mo", "1a", 0.7227, 0.4713, 0.1724], ["O", "1a", 0.1501, 0.0977, 0.6688], ["O", "1a", 0.2081, 0.9353, 0.2774], ["O", "1a", 0.2651, 0.7122, 0.9249], ["O", "1a", 0.2712, 0.3235, 0.9421], ["O", "1a", 0.2995, 0.5994, 0.524], ["O", "1a", 0.387, 0.1261, 0.43], ["O", "1a", 0.4188, 0.0375, 0.8454], ["O", "1a", 0.4739, 0.8719, 0.6377], ["O", "1a", 0.4827, 0.7973, 0.114], ["O", "1a", 0.4897, 0.2866, 0.6333], ["O", "1a", 0.5085, 0.1439, 0.1289], ["O", "1a", 0.5221, 0.5465, 0.7619], ["O", "1a", 0.5686, 0.8458, 0.3652], ["O", "1a", 0.5768, 0.4776, 0.3325], ["O", "1a", 0.5969, 0.4878, 0.0239], ["O", "1a", 0.7331, 0.8158, 0.8362], ["O", "1a", 0.7382, 0.2353, 0.846], ["O", "1a", 0.7732, 0.6018, 0.5275], ["O", "1a", 0.8536, 0.2868, 0.1945], ["O", "1a", 0.8693, 0.6388, 0.1403]], "relaxed_in": "r²SCAN", "starting_structure": "a measured one from the Crystallography Open Database"}, "values": {"electron_mass_mₑ": "over 50", "electron_masses_by_direction_mₑ": {"at 4° from b": "over 50", "at 7° from c": "over 50", "normal to the bc plane": "over 50"}, "electron_density_of_states_mass_mₑ": 27, "effective_density_of_conduction_states_at_300_K_per_cm3": 3.5e+21, "conduction_bottom_at": "zone-boundary point k = (0, 0, 0.5)", "distance_to_the_next_conduction_band_eV": 0.01, "hole_mass_mₑ": 11, "hole_masses_by_direction_mₑ": {"at 4° from b": 5.6, "at 6° from a": 11, "normal to the ab plane": "over 50"}, "hole_density_of_states_mass_mₑ": 8.5, "effective_density_of_valence_states_at_300_K_per_cm3": 6.3e+20, "valence_top_at": "zone-boundary point k = (0, 0, 0.5)", "distance_to_the_next_valence_band_eV": 0.07}, "ground_state": {"method": "r²SCAN", "program": "dft", "energy_above_hull_meV_per_atom": 0, "magnetic_order": "none"}, "notes_on_the_results": {"notes": ["Electrons, whose edge lies at the zone-boundary point k = (0, 0, 0.5): 130 mₑ at 4° from b, 700 at 7° from c and 6500 normal to the bc plane, with a harmonic mean of 330. Their density-of-states mass, with all bands and valleys, is 26.8 mₑ. At the edge's own wavevector, the next band lies 0.05 eV higher. Among the states within 0.1 eV of the edge, that vertical distance falls to about 0.01 eV.", "Holes, whose edge lies at the zone-boundary point k = (0, 0, 0.5): 5.61 mₑ at 4° from b, 11.0 at 6° from a and 410 normal to the ab plane, with a harmonic mean of 11.0. Their density-of-states mass, with all bands and valleys, is 8.54 mₑ. At the edge's own wavevector, the next band lies 0.27 eV lower. Among the states within 0.1 eV of the edge, that vertical distance falls to about 0.07 eV.", "HSE06 puts the conduction bottom near k = (−0.02, 0.13, 0.24), so the electrons' masses may differ from these.", "HSE06 puts the valence top near k = (−0.02, 0.13, 0.24), so the holes' masses may differ from these."], "on_the_method": {"known_error": "We have no test on bands as narrow as its electrons' and holes', whose masses depend strongly on the functional, and whose real carriers often hop as small polarons."}}, "run_times": {"this_property": ["r²SCAN single point with band energies, 6 runs (30 atoms, 18 k-points): from 26 s (bands at 1 k-point) to 4.7 min (bands at 320 k-points) on 16 vCPUs (AMD EPYC), summing to 16 min.", "BoltzTraP2, band interpolation and Boltzmann transport (30 atoms, 13 bands, 548 irreducible k-points): 10 s on 4 vCPUs (AMD EPYC).", "Together these used 4.3 vCPU-hours."]}}